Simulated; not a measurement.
{"formula": "Y2Ir2Sn", "space_group": "C2/c", "property": "band gap", "method": {"name": "HSE06, without phonons or spin–orbit coupling", "program": "dft", "known_error": "In our tests HSE06 closed several narrow gaps, of up to 0.3 eV, and an optical one of 0.75 eV. A zero can also be false where the real crystal has a lower symmetry."}, "structure": {"cell": {"a": 10.059, "b": 5.515, "c": 8.021, "beta": 104.32}, "sites": [["Y", "8f", 0.1466, 0.1572, 0.1486], ["Ir", "8f", 0.1401, 0.3592, 0.4996], ["Sn", "4e", 0, 0.6586, 0.25]], "relaxed_in": "r²SCAN", "starting_structure": "a calculated one from the Alexandria database"}, "values": {"band_gap_eV": 0.0, "band_gap_with_spin_orbit_eV": null}, "ground_state": {"method": "r²SCAN", "program": "dft", "energy_above_hull_meV_per_atom": 0, "band_gap_eV": 0.0, "band_gap_with_spin_orbit_eV": 0.0, "magnetic_order": "none"}, "notes_on_the_results": {"notes": ["HSE06 with spin–orbit coupling wasn't run, since so plain a metal would have no gap with it either."]}, "run_times": {"this_property": ["HSE06 single point with band energies (10 atoms, 75 k-points, bands at 15 k-points): 35 s on 16 vCPUs (AMD EPYC)."]}}